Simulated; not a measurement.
{"material": "amorphous SiO₂/largely crystalline HfO₂ with an oxide layer of 75% Ce and 25% Eu", "family": "dipole layers between amorphous silica and largely crystalline hafnia", "design": {"dopant": "Eu", "codopant": "Ce", "share": 75}, "added_cations_1e14_per_cm2": {"Ce": 5.44, "Eu": 1.81}, "method": "Learned potentials made this structure. NEP89 quenched the two films, and PET-MAD relaxed them, and then, with every mass set to 25 u, melted the middle of the stack at 5000 K, held it at 3200 K for 4.5 ps, cooled it to 1400 K in 9 ps and then to 100 K, and relaxed it. r²SCAN in VASP at 420 eV (PAW, Γ point, dipole correction) then relaxed it for up to 12 steps, towards 0.12 eV/Å. Atoms tagged 0 stayed where the potentials put them, and those tagged 2 moved as one body. A threshold shift is the vacuum step of a blank, which is the same stack with a layer of HfO₂, less this stack's. The learned potential is poor for open 4f shells, so it melted Y in place of Eu, and only the DFT relaxation tells the two apart. There Eu is trivalent, with its 4f electrons held in the core, so their levels are left out of the gap. Our DFT code has no PAW file of Eu, Gd or Yb with 4f in the core, so VASP calculated these cells. The undoped ones are our DFT code's.", "check_against_measurements": "This method missed its check: for six elements, differences between mean shifts were 0.32 V off, where 0.25 was allowed and predicting no change gives 0.44. That supports a large change's direction, and not its size. The other quantities are unchecked. No measured shift was compared for Ce. No measured shift was compared for Eu.", "limits": "There is no silicon channel, gate metal or fixed charge, and the layer was put at the interface by hand. The potentials have no explicit long-range electrostatics. PET-MAD's energies favour large dipoles more than r²SCAN's do, so it probably exaggerates differences between layers. The slab's free faces can set its gap. The melt's height is fixed by an assumed volume for each oxide, which the added thickness mostly repeats.", "note": "This is one small glass. Its step scatters from glass to glass by 0.6 to 1.2 V, depending on the layer, so only the mean of many is a prediction. A state's shares are of its weight inside VASP's PAW spheres, and another division would give other shares.", "zero_of_the_shifts": "The blank only adds HfO₂ to HfO₂, which should shift nothing, yet its vacuum step lies 0.26 ± 0.05 V from that of the stack with no layer, for an unknown cause. So the zero of these shifts is unsure by about that much, and those from the blank were mostly more negative than the measured ones.", "threshold_shift_of_all_cells_V": {"mean": -0.483, "standard_error": 0.062, "cells": 123, "mean_from_the_stack_with_no_layer": -0.203}, "r2SCAN": {"vacuum_step_hafnia_less_silica_eV": -1.35, "slab_gap_eV": 0.972, "highest_filled_state_shares": {"Si": 0.01, "O": 0.95, "Hf": 0.0, "Eu": 0.02, "Ce": 0.01}, "lowest_empty_state_shares": {"Si": 0.0, "O": 0.01, "Hf": 0.0, "Eu": 0.0, "Ce": 0.99}, "threshold_shift_V": 0.729, "largest_force_left_eV_per_angstrom": 0.176, "dopants": {"Ce": {"effective_coordination_number": 5.2, "oxygen_bond_angstrom": 2.256, "share_of_its_oxygens_on_Si": 0.53, "share_of_its_oxygens_on_Hf": 0.62}, "Eu": {"effective_coordination_number": 4.74, "oxygen_bond_angstrom": 2.284, "share_of_its_oxygens_on_Si": 0.88, "share_of_its_oxygens_on_Hf": 0.12}}, "Si_O_Si_bridges": 36, "oxygens_on_one_Si": 24, "O_O_bonds": 0}, "structure_from_the_learned_potentials": {"cell_angstrom": [10.5, 10.5, 30.0], "elements": "Si O O Si Si O O O O Si O O O Si O Si O Si O O O O Si O Si Si Si Si O O Si O O O Si Si Si Si O O O O Si O O O Si O O O O O O O O Si O O O O O O O O O Si O Si O Si O Si O O O Hf O O Hf O Hf Hf Hf O O Hf Hf O Hf O O O Hf O Hf O O O O O Hf Hf O O Hf O Hf O O O O O O Hf Hf O O Hf O O O O O Hf O Hf O O O Hf O Hf O O O Hf Hf O O Hf O O O O O Eu O O Ce Ce O O O O O Ce Ce O O Eu O Ce Ce O O O O", "tags": "01111010111010101101110001110011001101001000010100111111110111100010000121221121212121122221121111212221221111211112212212112222221221121211212111111111111111111111111", "positions_angstrom": [[6.169, 8.598, 8.732], [3.479, 8.519, 16.237], [9.61, 3.156, 9.994], [8.454, 0.609, 11.716], [7.919, 6.281, 12.346], [3.147, 6.063, 6.973], [3.898, 8.821, 19.121], [7.966, 6.501, 6.229], [5.432, 8.219, 10.101], [10.243, 0.378, 14.323], [8.093, 2.206, 11.946], [3.481, 0.656, 8.392], [6.284, 8.925, 14.534], [1.668, 5.991, 7.663], [7.241, 10.108, 11.843], [1.436, 3.488, 6.364], [4.002, 0.806, 19.043], [2.553, 0.381, 13.263], [7.749, 8.847, 8.923], [6.559, 1.108, 15.765], [4.962, 1.341, 10.42], [0.379, 5.55, 10.949], [9.06, 3.06, 6.709], [9.16, 4.525, 7.354], [2.323, 1.757, 8.58], [9.129, 3.39, 11.568], [1.427, 5.822, 14.83], [0.946, 6.977, 10.425], [2.502, 4.258, 5.351], [5.231, 5.897, 5.573], [8.783, 7.82, 9.693], [3.94, 7.553, 13.259], [0.892, 1.212, 9.102], [1.892, 6.64, 9.143], [2.407, 7.903, 12.946], [5.34, 2.298, 15.879], [6.396, 6.218, 6.717], [4.531, 7.493, 16.988], [6.425, 4.864, 7.654], [9.197, 1.808, 7.743], [8.553, 7.182, 13.547], [5.918, 7.503, 7.572], [6.14, 3.351, 7.077], [2.119, 2.193, 7.028], [5.834, 2.175, 8.147], [2.83, 2.772, 9.786], [3.899, 4.96, 6.0], [1.992, 9.46, 12.741], [10.445, 3.09, 5.769], [4.702, 3.563, 6.328], [10.314, 8.148, 10.253], [2.783, 1.458, 12.046], [6.322, 6.304, 12.704], [1.35, 0.982, 14.246], [7.713, 5.19, 15.039], [3.816, 2.293, 11.068], [4.0, 3.706, 11.822], [9.144, 0.617, 10.201], [7.493, 2.953, 6.194], [9.358, 6.348, 16.565], [7.992, 7.196, 10.972], [2.124, 7.255, 11.49], [5.696, 8.708, 17.232], [9.209, 6.753, 8.561], [0.376, 6.528, 6.742], [5.028, 0.92, 8.811], [9.61, 0.3, 12.852], [9.854, 1.72, 9.225], [5.696, 10.062, 8.311], [9.309, 6.097, 7.112], [1.32, 4.409, 7.724], [9.182, 4.986, 15.64], [7.407, 10.143, 22.832], [0.486, 8.921, 19.027], [2.154, 2.408, 24.597], [5.658, 3.779, 23.122], [7.357, 8.814, 19.269], [9.254, 8.748, 20.939], [3.909, 6.362, 24.225], [2.143, 8.747, 20.996], [2.157, 3.778, 23.124], [9.041, 9.908, 19.03], [9.156, 9.029, 23.124], [7.702, 3.299, 18.877], [5.66, 5.217, 24.648], [7.432, 2.104, 20.517], [0.454, 7.455, 20.513], [7.406, 7.617, 22.64], [0.409, 6.364, 24.225], [0.404, 7.616, 22.64], [9.157, 7.659, 24.598], [5.61, 6.208, 20.565], [3.942, 7.361, 20.518], [5.659, 10.467, 24.647], [2.071, 4.654, 19.086], [9.206, 3.701, 16.686], [9.176, 6.27, 20.626], [9.134, 3.498, 21.025], [2.154, 7.657, 24.6], [5.714, 3.438, 20.867], [2.156, 9.028, 23.126], [7.409, 6.364, 24.224], [3.902, 7.616, 22.641], [0.045, 3.195, 12.377], [0.407, 1.115, 24.222], [0.407, 10.142, 22.834], [0.248, 2.198, 20.616], [2.32, 6.192, 20.506], [0.449, 3.403, 19.015], [7.369, 6.11, 18.718], [0.403, 2.366, 22.638], [3.992, 0.008, 13.88], [9.671, 1.183, 18.013], [2.319, 10.068, 19.22], [7.388, 7.31, 20.546], [9.157, 10.467, 24.648], [3.901, 2.366, 22.639], [4.868, 9.974, 15.599], [0.409, 4.893, 22.835], [2.158, 10.466, 24.648], [2.142, 3.527, 20.943], [5.654, 2.409, 24.593], [0.559, 6.14, 18.836], [5.643, 9.988, 19.344], [2.16, 5.216, 24.649], [3.908, 1.115, 24.223], [9.154, 2.409, 24.594], [3.908, 4.892, 22.834], [5.655, 7.658, 24.596], [9.158, 3.78, 23.122], [9.551, 1.399, 15.397], [7.408, 1.115, 24.221], [3.906, 10.142, 22.834], [2.041, 3.701, 17.137], [9.162, 0.923, 20.581], [5.657, 9.03, 23.124], [3.968, 2.211, 20.509], [7.403, 2.368, 22.637], [5.755, 0.932, 20.795], [8.02, 1.947, 17.034], [9.158, 5.217, 24.648], [1.915, 1.032, 20.49], [7.408, 4.894, 22.832], [5.058, 3.274, 14.668], [1.632, 0.084, 17.403], [5.808, 8.514, 12.17], [0.038, 4.93, 14.71], [4.118, 6.483, 18.267], [7.518, 7.495, 15.458], [5.71, 4.719, 18.717], [2.54, 4.95, 14.01], [1.311, 7.217, 13.96], [4.136, 1.275, 16.272], [6.073, 3.139, 17.09], [5.285, 6.447, 15.951], [9.23, 4.958, 18.863], [1.736, 4.261, 11.94], [5.608, 8.744, 21.025], [9.053, 8.928, 17.212], [4.838, 5.27, 13.981], [1.657, 6.372, 16.315], [0.502, 8.258, 16.646], [1.012, 2.059, 16.752], [7.236, 0.752, 18.64], [8.43, 4.791, 11.97], [10.421, 9.404, 14.976], [3.859, 3.652, 19.058]]}, "structure_after_r2SCAN": {"cell_angstrom": [10.5, 10.5, 30.0], "elements": "Si O O Si Si O O O O Si O O O Si O Si O Si O O O O Si O Si Si Si Si O O Si O O O Si Si Si Si O O O O Si O O O Si O O O O O O O O Si O O O O O O O O O Si O Si O Si O Si O O O Hf O O Hf O Hf Hf Hf O O Hf Hf O Hf O O O Hf O Hf O O O O O Hf Hf O O Hf O Hf O O O O O O Hf Hf O O Hf O O O O O Hf O Hf O O O Hf O Hf O O O Hf Hf O O Hf O O O O O Eu O O Ce Ce O O O O O Ce Ce O O Eu O Ce Ce O O O O", "tags": "01111010111010101101110001110011001101001000010100111111110111100010000121221121212121122221121111212221221111211112212212112222221221121211212111111111111111111111111", "positions_angstrom": [[6.169, 8.598, 8.732], [3.779, 8.473, 16.185], [9.653, 3.174, 9.965], [8.594, 0.653, 11.744], [8.137, 6.333, 12.343], [3.147, 6.063, 6.973], [4.319, 8.694, 18.916], [7.966, 6.501, 6.229], [5.439, 8.206, 10.094], [10.496, 0.362, 14.215], [8.302, 2.249, 12.029], [3.481, 0.656, 8.392], [6.544, 8.883, 14.491], [1.668, 5.991, 7.663], [7.359, 10.199, 11.925], [1.436, 3.488, 6.364], [4.424, 0.669, 18.844], [2.796, 0.356, 13.211], [7.749, 8.847, 8.923], [6.868, 0.999, 15.618], [5.032, 1.343, 10.406], [0.336, 5.655, 10.92], [9.06, 3.06, 6.709], [9.16, 4.525, 7.354], [2.323, 1.757, 8.58], [9.284, 3.442, 11.555], [1.688, 5.747, 14.72], [0.949, 7.065, 10.396], [2.502, 4.258, 5.351], [5.231, 5.897, 5.573], [8.824, 7.865, 9.659], [4.054, 7.509, 13.199], [0.892, 1.212, 9.102], [1.892, 6.64, 9.143], [2.538, 7.896, 12.902], [5.699, 2.231, 15.692], [6.396, 6.218, 6.717], [4.849, 7.45, 16.917], [6.425, 4.864, 7.654], [9.197, 1.808, 7.743], [8.907, 7.162, 13.513], [5.918, 7.503, 7.572], [6.14, 3.351, 7.077], [2.119, 2.193, 7.028], [5.834, 2.175, 8.147], [2.868, 2.772, 9.776], [3.899, 4.96, 6.0], [2.186, 9.462, 12.661], [10.445, 3.09, 5.769], [4.702, 3.563, 6.328], [10.366, 8.255, 10.165], [2.971, 1.471, 12.046], [6.569, 6.402, 12.782], [1.604, 0.973, 14.194], [7.997, 5.176, 14.992], [3.915, 2.327, 11.033], [4.126, 3.776, 11.704], [9.15, 0.624, 10.188], [7.493, 2.953, 6.194], [9.739, 6.299, 16.44], [8.114, 7.258, 10.983], [2.141, 7.233, 11.476], [6.04, 8.675, 17.112], [9.209, 6.753, 8.561], [0.376, 6.528, 6.742], [5.028, 0.92, 8.811], [9.851, 0.3, 12.753], [9.854, 1.72, 9.225], [5.696, 10.062, 8.311], [9.309, 6.097, 7.112], [1.32, 4.409, 7.724], [9.484, 4.942, 15.538], [7.849, 10.006, 22.582], [0.909, 8.793, 18.785], [2.596, 2.27, 24.348], [6.1, 3.642, 22.873], [7.792, 8.716, 19.079], [9.707, 8.644, 20.704], [4.351, 6.225, 23.976], [2.57, 8.628, 20.755], [2.599, 3.64, 22.875], [9.464, 9.806, 18.844], [9.598, 8.892, 22.875], [8.067, 3.186, 18.692], [6.102, 5.08, 24.399], [7.846, 1.971, 20.303], [0.886, 7.328, 20.288], [7.848, 7.48, 22.391], [0.851, 6.227, 23.976], [0.846, 7.479, 22.391], [9.599, 7.521, 24.349], [6.034, 6.09, 20.356], [4.352, 7.236, 20.31], [6.101, 10.33, 24.398], [2.512, 4.557, 18.874], [9.54, 3.64, 16.55], [9.6, 6.181, 20.425], [9.579, 3.38, 20.779], [2.596, 7.52, 24.351], [6.135, 3.318, 20.644], [2.598, 8.891, 22.877], [7.851, 6.226, 23.975], [4.344, 7.479, 22.392], [0.266, 3.296, 12.265], [0.849, 0.977, 23.973], [0.849, 10.004, 22.585], [0.666, 2.071, 20.376], [2.743, 6.07, 20.327], [0.905, 3.292, 18.8], [7.794, 6.001, 18.526], [0.845, 2.228, 22.389], [4.238, -0.084, 13.791], [10.084, 1.126, 17.854], [2.736, 9.946, 18.997], [7.807, 7.188, 20.317], [9.599, 10.33, 24.399], [4.343, 2.228, 22.39], [5.16, 9.944, 15.518], [0.851, 4.756, 22.586], [2.6, 10.329, 24.399], [2.588, 3.392, 20.715], [6.096, 2.272, 24.344], [0.981, 6.004, 18.668], [6.066, 9.861, 19.143], [2.602, 5.078, 24.4], [4.35, 0.978, 23.974], [9.596, 2.272, 24.345], [4.35, 4.755, 22.585], [6.097, 7.521, 24.347], [9.6, 3.642, 22.873], [9.774, 1.365, 15.273], [7.85, 0.978, 23.972], [4.348, 10.004, 22.585], [2.452, 3.652, 16.932], [9.578, 0.811, 20.372], [6.099, 8.892, 22.874], [4.395, 2.095, 20.279], [7.845, 2.231, 22.388], [6.181, 0.818, 20.57], [8.371, 1.853, 16.868], [9.6, 5.08, 24.399], [2.308, 0.913, 20.221], [7.85, 4.757, 22.583], [5.397, 3.171, 14.455], [2.024, 0.014, 17.214], [5.909, 8.58, 12.171], [0.314, 4.862, 14.586], [4.458, 6.37, 18.146], [7.837, 7.476, 15.418], [6.128, 4.623, 18.533], [2.741, 4.944, 13.774], [1.488, 7.223, 13.98], [4.459, 1.26, 16.116], [6.493, 3.088, 16.848], [5.618, 6.426, 15.87], [9.659, 4.811, 18.705], [1.886, 4.427, 11.71], [6.033, 8.611, 20.793], [9.417, 8.861, 17.03], [5.07, 5.232, 13.911], [2.049, 6.243, 16.193], [0.893, 8.193, 16.45], [1.374, 1.987, 16.594], [7.656, 0.63, 18.433], [8.553, 4.818, 11.96], [10.722, 9.399, 14.846], [4.289, 3.529, 18.842]]}, "run_times": ["melt and quench of 2 cells with the learned potential PET-MAD, 64 runs (167 atoms): 2,068 to 5,262 s each on 4 vCPUs (AMD EPYC, Intel Xeon).", "r²SCAN relaxation in VASP, 128 runs (167 atoms): 1,281 to 13,931 s each on 16 vCPUs (AMD EPYC, Intel Xeon).", "HSE06 single point in VASP, 4 runs (167 atoms): 1,666 to 3,541 s each on 16 vCPUs (AMD EPYC, Intel Xeon)."]}